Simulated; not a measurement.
{"formula": "Cs2AgHgF6", "space_group": "I4/mmm", "property": "magnetic ordering temperature, exchange couplings and magnons", "method": {"name": "r²SCAN fit to collinear orders' energies, with a classical Monte Carlo", "program": "The DFT code and UppASD 6.0.2", "known_error": "Our tests had too few crystals with such spins to give its error."}, "notes": ["The couplings are from the energies of collinear orders, with the relaxed crystal held. 14 runs were made, in cells of up to 40 atoms. The k-meshes have 32 to 72 points.", "The Curie–Weiss temperature is much rougher than an ordering temperature, and can have the wrong sign where couplings compete.", "A coupling's neighbours are the number of such pairs that an atom of its first site has, on average.", "With the same couplings, quantum spins S would have mean-field and Curie–Weiss temperatures (S + 1)/S times as large as these classical ones.", "The values leave out spin–orbit coupling.", "The remaining notes are on the crystal's structure and ground state.", "r²SCAN can choose the wrong magnetic order, or give one to a crystal that really has none."], "caution": "Some of these results are doubtful; see the notes after them.", "structure": {"cell": {"a": 6.392, "c": 9.265}, "sites": [["Cs", "4d", 0, 0.5, 0.25], ["Ag", "2a", 0, 0, 0], ["Hg", "2b", 0, 0, 0.5], ["F", "4e", 0, 0, 0.273], ["F", "8h", 0.2331, 0.2331, 0]], "relaxed_in": "r²SCAN", "starting_structure": "a calculated one from the Alexandria database"}, "values": {"neel_temperature_K": 13, "mean_field_temperature_K": 23, "curie_weiss_temperature_K": -8.0, "model_keeps_the_order": true, "magnon_bandwidth_meV": 17, "mean_spins_with_what_they_induce_μB": {"Ag": 1.0}, "chief_couplings": [{"pair": "Ag–Ag", "distance_Å": 6.39, "neighbours": 4, "spins": "half opposed", "J_meV": -0.13}, {"pair": "Ag–Ag", "distance_Å": 6.47, "neighbours": 8, "spins": "half opposed", "J_meV": 0.55}, {"pair": "Ag–Ag", "distance_Å": 9.04, "neighbours": 4, "spins": "opposed", "J_meV": -1.39}, {"pair": "Ag–Ag", "distance_Å": 9.26, "neighbours": 2, "spins": "opposed", "J_meV": -0.18}]}, "ground_state": {"method": "r²SCAN", "program": "dft", "energy_above_hull_meV_per_atom": 4, "magnetic_order": "antiferromagnetic"}, "notes_on_the_results": {"notes": ["They are fitted to E = −Σ J e·e over pairs of unit vectors, so a positive J favours parallel spins. There are 4 couplings, out to 9.3 Å, which take in those of longer bonds. The fit misses the energies by 0.12 meV per spin, where those energies span 8.4 meV per spin. So large a misfit could hide weak couplings that matter, so the results are rough. Divalent silver is like divalent copper, for which KCuF₃ came out over four times too warm, and it has hardly been tested here.", "All of one atom's couplings add up to: Ag +5.90 meV. In such a sum each counts as positive where it favours this order. In the model, parallel spins lie 4.0 meV per spin above this order, with the structure held.", "In the model this order is stable against every small turn, so no spiral, canting or other order lies lower.", "The order's stiffness depends on distant couplings, which stand in for all longer ones, so the Monte Carlo's figure is rough.", "The magnons are from linear spin-wave theory without anisotropy, and long waves travel at 9.7 km/s in the fastest direction and 2.1 in the slowest. But the long waves depend too much on distant couplings for that to be given as a value.", "The remaining notes are on the crystal's structure and ground state.", "Without a U, the gap in r²SCAN of a compound with moments on an open d shell can be several times too narrow."]}, "run_times": {"this_property": ["r²SCAN single point, 12 runs (spin-polarised): from 11 s (20 atoms, 72 k-points) to 35 s (40 atoms, 36 k-points) on 16 vCPUs (Intel Xeon), summing to 4.5 min.", "r²SCAN single point, 2 runs (20 atoms, 64 k-points, spin-polarised): 32 to 36 s each on 4 vCPUs (Intel Xeon).", "UppASD, classical Heisenberg Monte Carlo temperature scan with the model's ground state and spin waves (2 spins and 18 couplings per cell, supercells of some thousands of spins): 22 s on 16 vCPUs (AMD EPYC).", "Together these used 82 vCPU-minutes."]}}